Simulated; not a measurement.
{"formula": "CaTe", "space_group": "Fm-3m", "property": "the volume at which its energy is least, and the bulk modulus", "method": {"name": "AFQMC on the volume, starting from the crystal as relaxed in r²SCAN+rVV10", "program": "Our DFT code; VASP 6.6.1", "by_quantity": ["bulk modulus: AFQMC, under hydrostatic pressure; in a supercell of 8 atoms, carried to the infinite crystal by the RPA", "volume: AFQMC; in a supercell of 8 atoms, carried to the infinite crystal by the RPA"], "in_general": "Auxiliary-field quantum Monte Carlo (AFQMC), without a constraint, in a supercell of up to 168 electrons, carried to the infinite crystal by Hartree–Fock and the random-phase approximation (RPA). It takes three volumes, without vibrations. For twelve simple crystals its volumes lay 0.9% above the measurements in Goldzak et al. (2022) on average, and r²SCAN's 1.2%. Its bulk moduli missed by 2% (at most 8%), and r²SCAN's by 3%. Our DFT code does the random walk, with harder atomic datasets than a ground state's, at their own cutoff. VASP gives Hartree–Fock and the RPA. Our own scripts choose the supercells, extrapolate in the basis and the k-mesh, and add the parts.", "caveats": ["Our DFT code calculated the energy by auxiliary-field quantum Monte Carlo (AFQMC) at 28.94, 31.98 and 35.34 Å³ per atom, in a supercell of 8 atoms at one k-point, with a basis made from PBEsol's orbitals. VASP carried it to the infinite crystal by the random-phase approximation (RPA) on Hartree–Fock orbitals.", "The errors are judged from the walk's noise, and from our tests on other crystals against measurements and in larger supercells."]}, "notes": ["Our DFT code calculated the energy by auxiliary-field quantum Monte Carlo (AFQMC) at 28.94, 31.98 and 35.34 Å³ per atom, in a supercell of 8 atoms at one k-point, with a basis made from PBEsol's orbitals. VASP carried it to the infinite crystal by the random-phase approximation (RPA) on Hartree–Fock orbitals.", "The errors are judged from the walk's noise, and from our tests on other crystals against measurements and in larger supercells. The curve's shape is r²SCAN+rVV10's: the volume takes only its slope from AFQMC, and the bulk modulus its curvature too."], "structure": {"cell": {"a": 6.348}, "sites": [["Ca", "4a", 0, 0, 0], ["Te", "4b", 0.5, 0.5, 0.5]], "relaxed_in": "r²SCAN+rVV10", "starting_structure": "a measured one from the Crystallography Open Database"}, "values": {"volume_by_AFQMC_in_Å³_per_atom": 32.37, "correction_by_AFQMC_to_the_volume_in_%": 1.2, "bulk_modulus_by_AFQMC_in_GPa": 40}, "notes_on_the_results": {"notes": ["Volume by AFQMC: 32.37 ± 0.35 Å³ per atom, with the atoms at rest, which is 1.2% larger than r²SCAN+rVV10's 31.98. That makes a = 6.373 ± 0.023 Å.", "Bulk modulus by AFQMC: 40 ± 3 GPa, at that volume. On the same path r²SCAN+rVV10 gives 41 GPa, at its own volume.", "From the smallest volume to the largest, AFQMC's energy changes by −25 meV per atom, and r²SCAN+rVV10's by −4. Of AFQMC's, Hartree–Fock gives −225, the RPA's correlation 188 and the walk 12.", "Found in the same way, and set against r²SCAN+rVV10's, the volume with Hartree–Fock alone is far over 5% larger, and with the RPA on Hartree–Fock orbitals it is about 2% larger."], "on_the_method": {"uncertainty_of_the_calculation": {"bulk modulus": "3.0 GPa", "volume": "0.35 Å³ per atom"}}}, "run_times": {"this_calculation": ["Our DFT code, PBEsol ground state (2 atoms, 4×4×4 k-mesh): 1 s on 4 vCPUs (AMD EPYC).", "Our DFT code, r²SCAN+rVV10 relaxation in a fixed cell, 3 runs (2 atoms, 9×9×9 k-mesh, 1 step): 3 to 11 s each on 4 vCPUs, summing to 18 s.", "Our DFT code, free-projection AFQMC energy with its PBEsol orbitals, 3 runs (8 atoms, 1 k-point, 56 correlated electrons, 182 orbitals): from 3.7 min to 6.6 min (both of those: statistical error of 0.8 meV per atom) on 32 vCPUs (AMD EPYC), summing to 14 min."]}}